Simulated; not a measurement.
{"formula": "Al2SiO5", "space_group": "Pnnm", "property": "phonon spectrum", "method": {"name": "harmonic phonons by finite displacements in r²SCAN", "program": "The DFT code for the forces and phonopy 4.13 for the interpolation, with our own scripts for the force constants and sums", "known_error": "In our tests of r²SCAN on insulators without moments, the highest optical frequency at Γ, without any longitudinal shift, was typically 1.3% from the measured one (91 crystals) and the entropy at 298 K 1.2% (62), with nine in ten within about 6 and 4%, but one soft polar mode was 30% too low."}, "notes": ["The force constants are from frozen waves at 8 distinct wavevectors, on a superlattice that is at least 11 Å across.", "The LO–TO splitting is from Born charges and ε∞ found by perturbation theory with r²SCAN.", "The sums over the modes are given whether or not the crystal survives to each temperature, and leave out anharmonicity and thermal expansion.", "An instability between the calculated wavevectors could be missed, as could a weak one to a uniform strain.", "The Debye temperature is that of a Debye spectrum with the same mean frequency, and can lie far from the usual one, which rests on the sound waves.", "The dispersion's lines are in the reciprocal axes of the conventional cell, and run from Γ up to the wave that doubles the primitive cell. A point with * is interpolated, which is least sure for the lowest branches, and can make a real mode imaginary. At ζ = 0 the longitudinal modes have their shift for that direction. Only the lowest and the highest modes are listed, and … stands for the rest.", "Wavevectors q are in the reciprocal axes of the conventional cell.", "The remaining notes are on the crystal's structure and ground state.", "The gap in r²SCAN is typically 20 to 30% too narrow, by our tests."], "values": {"has_imaginary_modes": false, "highest_frequency_cm-1": 1115, "optical_frequencies_at_gamma_cm-1": [97, 153, 171, 181, 191, 200, 204, 206, 214, 222, 236, 242, 245, 247, 279, 285, 289, 289, 298, 298, 307, 307, 324, 325, 345, 348, 352, 356, 362, 367, 372, 375, 383, 388, 393, 398, 407, 410, 419, 419, 433, 451, 452, 461, 476, 483, 488, 517, 519, 545, 547, 553, 558, 563, 573, 578, 588, 601, 608, 610, 619, 625, 632, 644, 645, 653, 662, 665, 670, 694, 716, 719, 731, 776, 794, 835, 836, 863, 875, 917, 923, 927, 932, 932, 940, 940, 945, 952, 968, 974, 1022, 1071, 1115], "frequencies_at_zone_boundary_cm-1": {"q = (1/2, 0, 0)": [94, 94, 124, 124, 134, 134, 178, 178, 179, 179, 211, 211, 226, 226, 255, 255, 258, 258, 273, 273, 286, 286, 308, 308, 329, 329, 334, 334, 359, 359, 367, 367, 378, 378, 382, 382, 391, 391, 398, 398, 426, 426, 428, 428, 437, 437, 487, 487, 487, 487, 518, 518, 551, 551, 572, 572, 574, 574, 585, 585, 616, 616, 622, 622, 626, 626, 633, 633, 651, 651, 683, 683, 684, 684, 740, 740, 795, 795, 835, 835, 888, 888, 923, 923, 932, 932, 937, 937, 940, 940, 988, 988, 1011, 1011, 1096, 1096], "q = (0, 1/2, 0)": [112, 112, 123, 123, 160, 160, 179, 179, 180, 180, 205, 205, 221, 221, 227, 227, 241, 241, 271, 271, 298, 298, 314, 314, 327, 327, 339, 339, 347, 347, 364, 364, 367, 367, 387, 387, 400, 400, 405, 405, 412, 412, 431, 431, 451, 451, 481, 481, 486, 486, 519, 519, 537, 537, 569, 569, 574, 574, 588, 588, 595, 595, 620, 620, 641, 641, 648, 648, 648, 648, 686, 686, 703, 703, 755, 755, 788, 788, 824, 824, 874, 874, 931, 931, 933, 933, 936, 936, 936, 936, 963, 963, 1035, 1035, 1110, 1110], "q = (0, 0, 1/2)": [122, 122, 151, 151, 175, 175, 195, 195, 200, 200, 234, 234, 261, 261, 270, 270, 281, 281, 282, 282, 303, 303, 323, 323, 326, 326, 336, 336, 342, 342, 362, 362, 369, 369, 379, 379, 388, 388, 402, 402, 414, 414, 449, 449, 453, 453, 473, 473, 497, 497, 516, 516, 537, 537, 552, 552, 573, 573, 575, 575, 589, 589, 591, 591, 623, 623, 640, 640, 647, 647, 686, 686, 725, 725, 749, 749, 754, 754, 837, 837, 866, 866, 920, 920, 924, 924, 944, 944, 963, 963, 988, 988, 1036, 1036, 1092, 1092], "q = (1/2, 1/2, 0)": [127, 127, 136, 136, 164, 164, 174, 174, 177, 177, 188, 188, 218, 218, 238, 238, 260, 260, 275, 275, 287, 287, 314, 314, 323, 323, 338, 338, 351, 351, 360, 360, 362, 362, 382, 382, 392, 392, 397, 397, 421, 421, 428, 428, 444, 444, 448, 448, 487, 487, 540, 540, 543, 543, 572, 572, 589, 589, 591, 591, 604, 604, 617, 617, 620, 620, 653, 653, 658, 658, 680, 680, 693, 693, 760, 760, 785, 785, 828, 828, 887, 887, 924, 924, 935, 935, 936, 936, 937, 937, 957, 957, 1034, 1034, 1104, 1104], "q = (1/2, 0, 1/2)": [138, 138, 158, 158, 168, 168, 189, 189, 217, 217, 217, 217, 258, 258, 276, 276, 287, 287, 293, 293, 300, 300, 324, 324, 324, 324, 328, 328, 355, 355, 356, 356, 374, 374, 378, 378, 391, 391, 398, 398, 413, 413, 426, 426, 448, 448, 482, 482, 493, 493, 510, 510, 528, 528, 559, 559, 568, 568, 576, 576, 596, 596, 615, 615, 627, 627, 638, 638, 654, 654, 670, 670, 720, 720, 747, 747, 754, 754, 834, 834, 882, 882, 918, 918, 928, 928, 934, 934, 954, 954, 1002, 1002, 1030, 1030, 1092, 1092], "q = (1/2, 1/2, 1/2)": [139, 139, 172, 172, 177, 177, 190, 190, 202, 202, 239, 239, 245, 245, 257, 257, 278, 278, 287, 287, 311, 311, 313, 313, 327, 327, 339, 339, 341, 341, 358, 358, 379, 379, 385, 385, 397, 397, 398, 398, 406, 406, 433, 433, 456, 456, 462, 462, 480, 480, 516, 516, 533, 533, 556, 556, 580, 580, 587, 587, 590, 590, 603, 603, 616, 616, 650, 650, 657, 657, 684, 684, 716, 716, 753, 753, 761, 761, 825, 825, 874, 874, 922, 922, 927, 927, 936, 936, 952, 952, 993, 993, 1032, 1032, 1096, 1096], "q = (0, 1/2, 1/2)": [146, 146, 155, 155, 158, 158, 194, 194, 208, 208, 229, 229, 233, 233, 262, 262, 278, 278, 301, 301, 317, 317, 325, 325, 327, 327, 337, 337, 350, 350, 357, 357, 374, 374, 383, 383, 390, 390, 394, 394, 402, 402, 440, 440, 451, 451, 472, 472, 495, 495, 521, 521, 540, 540, 548, 548, 562, 562, 583, 583, 586, 586, 601, 601, 625, 625, 633, 633, 668, 668, 679, 679, 722, 722, 752, 752, 754, 754, 822, 822, 876, 876, 919, 919, 930, 930, 951, 951, 952, 952, 992, 992, 1028, 1028, 1095, 1095]}, "dispersion_cm-1": {"(ζ, 0, 0)": {"ζ = 0": [0, 0, 0, 97, 153, 171, 181, 191, 200, 206, 210, 214, 222, 236, 242, 245, 248, "…", 968, 1022, 1022, 1071, 1115], "ζ = 1/4*": [54, 65, 89, 97, 140, 166, 174, 185, 186, 200, 204, 216, 236, 238, 245, "…", 982, 1015, 1019, 1080, 1110], "ζ = 1/2": [94, 94, 124, 124, 134, 134, 178, 178, 179, 179, 211, 211, 226, 226, 255, 255, 258, 258, 273, 273, 286, 286, 308, 308, 329, 329, 334, 334, 359, 359, "…", 937, 937, 940, 940, 988, 988, 1011, 1011, 1096, 1096]}, "(0, ζ, 0)": {"ζ = 0": [0, 0, 0, 97, 153, 171, 181, 191, 202, 204, 206, 214, 222, 236, 242, 245, 247, "…", 974, 1022, 1071, 1088, 1115], "ζ = 1/4*": [58, 64, 100, 117, 159, 168, 175, 175, 183, 206, 207, 208, 216, 226, 226, "…", 970, 1025, 1054, 1100, 1114], "ζ = 1/2": [112, 112, 123, 123, 160, 160, 179, 179, 180, 180, 205, 205, 221, 221, 227, 227, 241, 241, 271, 271, 298, 298, 314, 314, 327, 327, 339, 339, 347, 347, "…", 936, 936, 936, 936, 963, 963, 1035, 1035, 1110, 1110]}, "(0, 0, ζ)": {"ζ = 0": [0, 0, 0, 97, 153, 171, 181, 191, 200, 204, 206, 214, 222, 236, 242, 245, 247, "…", 974, 1022, 1066, 1071, 1115], "ζ = 1/4*": [73, 81, 111, 140, 172, 178, 190, 191, 193, 210, 233, 236, 240, 252, 254, "…", 980, 1022, 1055, 1080, 1107], "ζ = 1/2": [122, 122, 151, 151, 175, 175, 195, 195, 200, 200, 234, 234, 261, 261, 270, 270, 281, 281, 282, 282, 303, 303, 323, 323, 326, 326, 336, 336, 342, 342, "…", 944, 944, 963, 963, 988, 988, 1036, 1036, 1092, 1092]}}, "density_of_states": {"bin_width_cm-1": 100, "percent_of_modes": [1, 9, 12, 18, 11, 12, 12, 6, 4, 10, 3, 1]}, "mean_frequency_cm-1": 526, "mean_frequency_by_element_cm-1": {"Al": 433, "Si": 601, "O": 548}, "debye_temperature_of_the_mean_frequency_K": 1008, "widest_gap_cm-1": 26, "branch_groups": [{"branches": 78, "range_cm-1": [0, 796], "kinetic_energy_percent": {"O": 60, "Al": 30}}, {"branches": 2, "range_cm-1": [822, 837], "kinetic_energy_percent": {"O": 91}}, {"branches": 12, "range_cm-1": [863, 1002], "kinetic_energy_percent": {"O": 71, "Si": 25}}, {"branches": 4, "range_cm-1": [1010, 1115], "kinetic_energy_percent": {"O": 69, "Si": 29}}], "zero_point_energy_meV_per_atom": 97.7, "vibrational_free_energy_meV_per_atom": {"50 K": 98, "100 K": 97, "200 K": 93, "298 K": 84, "600 K": 26, "1000 K": -101}, "vibrational_entropy_J_per_K_mol_atoms": {"50 K": 0.2, "100 K": 1.6, "200 K": 6.4, "298 K": 11.6, "600 K": 24.6, "1000 K": 36.2}, "isochoric_heat_capacity_J_per_K_mol_atoms": {"50 K": 0.8, "100 K": 3.8, "200 K": 10.5, "298 K": 15.2, "600 K": 21.5, "1000 K": 23.5}, "isochoric_specific_heat_at_298_K_J_per_g_K": 0.753, "mean_on_site_force_constant_N_per_m": {"Al": 359, "Si": 753, "O": 349}, "rms_displacement_along_one_axis_at_298_K_Å": {"Al": 0.062, "Si": 0.055, "O": 0.07}, "rms_displacement_along_one_axis_at_0_K_Å": {"Al": 0.043, "Si": 0.038, "O": 0.051}, "rms_displacement_by_axis_at_298_K_Å": {"Al": {"a": 0.07, "b": 0.061, "c": 0.055}, "Si": {"a": 0.056, "b": 0.051, "c": 0.056}, "O": {"a": 0.069, "b": 0.066, "c": 0.074}}}, "measured": ["The measured heat capacity is 15.32 J/(K·mol of atoms), at 298 K, by calorimetry (assessed by Hemingway et al., American Mineralogist, 1991).", "The measured standard entropy is 11.42 J/(K·mol of atoms), at 298 K, from low-temperature heat capacities (assessed by Hemingway et al., American Mineralogist, 1991).", "A measured heat capacity is at constant pressure, and so tends to lie above one at constant volume. It also includes any share of the spins and of the conduction electrons.", "A measured entropy includes any share of the spins and of the conduction electrons, and what expansion adds, which a value at a fixed volume leaves out.", "Measured: Debye temperature 838 K (single crystal, from elastic constants, mean sound speed from measured single-crystal elastic constants).", "Measured: Debye temperature 855 K (calorimetric, low-temperature heat capacity).", "Measured: heat capacity 122.6 J/(mol K) (andalusite, 298 K, smoothed by fit to calorimetric data).", "Measured: heat capacity 122.7 J/(mol K), or 15.34 J/(K·mol of atoms) (andalusite, single crystal, 298 K).", "Measured: heat capacity 122.7 J/(mol K) (andalusite, single crystal, 298 K).", "Measured: standard entropy 93.22 J/(mol K) (andalusite, 298.15 K).", "Measured: standard entropy 91.6 J/(mol K), or 11.45 J/(K·mol of atoms) (andalusite, 298 K).", "Measured: standard entropy 22.3 cal/(mol K) (andalusite, 298 K)."], "structure": {"cell": {"a": 7.791, "b": 7.897, "c": 5.558}, "sites": [["Al", "4e", 0, 0, 0.2418], ["Al", "4g", 0.1297, 0.3612, 0], ["Si", "4g", 0.2462, 0.7484, 0], ["O", "4g", 0.0773, 0.1371, 0], ["O", "4g", 0.1029, 0.5999, 0], ["O", "4g", 0.4247, 0.6376, 0], ["O", "8h", 0.2298, 0.8666, 0.2396]], "relaxed_in": "r²SCAN", "starting_structure": "a measured one from the Crystallography Open Database"}, "ground_state": {"method": "r²SCAN", "program": "dft", "energy_above_hull_meV_per_atom": 0, "magnetic_order": "none"}, "notes_on_the_results": {"notes": ["The optical frequencies at Γ are without the shift of the longitudinal modes, which takes none above the highest.", "The zone's boundary is listed only where a wave doubles the cell. The softest mode there has 63% of its kinetic energy on O, 19% on Al and 18% on Si, and moves the atoms mostly along c. O moves furthest."]}, "run_times": {"this_property": ["r²SCAN single point (32 atoms, 32 k-points): 16 s on 4 vCPUs (AMD EPYC).", "r²SCAN single point, 125 runs: from 5 s (32 atoms, 32 k-points) to 26 s (64 atoms, 16 k-points) on 16 vCPUs (AMD EPYC), summing to 32 min.", "r²SCAN DFPT permittivity and Born charges with their ground state (32 atoms, 24 k-points, further k-points of its own for the field's response): 13 s on 16 vCPUs (AMD EPYC).", "phonopy, phonon spectrum and thermal properties from given force constants (32 atoms): 7 s on 4 vCPUs (AMD EPYC).", "phonopy, phonon density of states from given force constants (32 atoms): 3 s on 4 vCPUs (AMD EPYC).", "phonopy, phonon dispersion from given force constants (32 atoms): 2 s on 4 vCPUs (AMD EPYC).", "Together these used 8.6 vCPU-hours."]}}